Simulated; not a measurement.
{"formula": "WMn2Ni9", "space_group": "P4/mmm", "property": "altermagnetism and spin splitting", "method": {"name": "r²SCAN", "program": "dft", "known_error": "Its classing of a given order agreed with a second analysis for all 137 antiferromagnets in our tests, so it is as sure as the calculated order and structure."}, "notes": ["The values leave out spin–orbit coupling.", "The remaining notes are on the crystal's structure and ground state.", "r²SCAN can give a metal moments that are too large, or that the real one lacks, and can choose the wrong order."], "structure": {"cell": {"a": 3.57, "c": 10.709}, "sites": [["W", "1a", 0, 0, 0], ["Mn", "2g", 0, 0, 0.3382], ["Ni", "1c", 0.5, 0.5, 0], ["Ni", "2e", 0, 0.5, 0.5], ["Ni", "2h", 0.5, 0.5, 0.3325], ["Ni", "4i", 0, 0.5, 0.1657]], "relaxed_in": "r²SCAN", "starting_structure": "a calculated one from the Alexandria database"}, "values": {"is_altermagnet": false, "largest_spin_moment_within_a_sphere_μB": 3.67}, "ground_state": {"method": "r²SCAN", "program": "dft", "energy_above_hull_meV_per_atom": 18, "magnetic_order": "antiferromagnetic"}, "notes_on_the_results": {"notes": ["In the calculated order, spins are parallel out to 6.68 Å, and opposed in all of the Ni3–Ni3 pairs at 7.12 Å and in none of the Mn–Mn pairs at 7.14 Å. That leaves out the Ni atoms with smaller moments. An element's sites are numbered as they come in the structure. The real crystal's pattern can be another.", "It isn't an altermagnet, since a translation takes one spin's atoms to the other's, which makes the two spins' bands the same at every k-point. None of the orders that were searched is one."]}}